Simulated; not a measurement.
{"material": "amorphous Hf₆₂Zr₂₅Sr₁₃ oxide", "family": "amorphous high-κ oxides", "design": {"base": "Hf", "second": "Sr", "second_percent": 13, "third": "Zr", "third_percent": 25, "fourth": null, "fourth_percent": 0, "nitrogen": 0}, "nominal_atomic_percent": {"Hf": 21.6, "O": 65.16, "Sr": 4.53, "Zr": 8.71}, "method": "The learned potential PET-MAD-S 1.6 cooled 6 melts of about 102 atoms (starting temperature 4300 to 4500 K) at 96 to 99 K/ps, with its pressure corrected to DFT's, to 45% of their starting temperature, and then to 300 K in a few ps. r²SCAN+rVV10 then relaxed each glass's atoms and volume at 0 K. Springs kept the hot anions from pairing. So fast a quench leaves more disorder than a real glass has, and the composition may really crystallise or unmix. VASP then calculated the cells in r²SCAN+rVV10 at one k-point, without spin. A cell counts as relaxed if no force is over 0.15 eV/Å. A learned potential proposes how the ions follow a strain or a field, and directions in which it slides are pinned. That can leave one cell's modulus a fifth too high. The moduli are Voigt's averages, an upper bound. Neighbours are counted within 1.32 times the cation's usual distance to its three nearest anions, and their means are over the cations. The mean bond length averages each kind of bond's median. The formation energy is from the elements' crystals and molecules, whose runs had their own cutoff and k-meshes, with no correction. The electrons' responses are plain r²SCAN's. The spectrum is of independent electrons on a finer mesh, with the empty bands raised by HSE06's shift. Tauc's line is fitted where α is 30,000 to 200,000 per cm, and no gap is given where it ends well below the cells' lowest transitions. The index is at 633 nm, from ε∞ in a finite field, with that spectrum's dispersion.", "check_against_measurements": {"summary": "Against measurements on dense films and bulk glasses of oxides and oxynitrides, this method's mean error, and its root-mean-square error in a change, were: density 1% low and 5% (45 cases); Young's modulus 18% low and 21% (29 cases); index 1% high and 3% (34 cases); dielectric constant κ 3% low and 37% (76 cases); Tauc gap 13% low and 23% (31 cases, and 1 with no value). Over amorphous materials of all sorts, they were 1% high and 2% for 50 bond lengths, and 1% high and 13% for 53 coordination numbers. No formation energy or thermal conductivity was compared.", "properties": {"density": {"bar": "met", "least_change_taken_as_resolved": "12%"}, "Young's modulus": {"bar": "missed, with an error in a change of 21% (23% among films), against a bar of 11% and 64% for predicting no change", "least_change_taken_as_resolved": "26%"}, "refractive index": {"bar": "missed, with an error in a change of 4.1% among films, against a bar of 3.5% and 19% for predicting no change", "least_change_taken_as_resolved": "7%"}, "dielectric constant κ": {"bar": "missed, with an error in a change of 37% (45% among films), against a bar of 15% and 90% for predicting no change", "least_change_taken_as_resolved": "57%"}, "Tauc gap": {"bar": "missed, with an error in a change of 23%, against a bar of 9% and 39% for predicting no change", "least_change_taken_as_resolved": "26%"}, "mean bond length": {"bar": "missed, with an error in a change of 2.7% among films, against a bar of 2% and 22% for predicting no change", "least_change_taken_as_resolved": "4%"}, "mean coordination number": {"bar": "missed, with an error in a change of 13% (15% among films), against a bar of 10% and 69% for predicting no change", "least_change_taken_as_resolved": "17%"}}}, "density_g_per_cm3": {"mean": 7.651, "standard_error": 0.076, "cells": 6}, "youngs_modulus_gpa": {"mean": 122.136, "standard_error": 6.64, "cells": 6}, "refractive_index": {"mean": 2.053, "standard_error": 0.014, "cells": 4}, "static_dielectric_constant": {"mean": 18.551, "standard_error": 0.888, "cells": 4}, "tauc_gap_ev": {"mean": 5.408, "standard_error": 0.043, "cells": 4}, "mean_coordination": {"mean": 6.413, "standard_error": 0.061, "cells": 6}, "mean_bond_length_angstrom": {"mean": 2.187, "standard_error": 0.003, "cells": 6}, "formation_energy_ev_per_atom": {"mean": -3.676, "standard_error": 0.004, "cells": 6}, "reuss_lower_bound_on_youngs_modulus_gpa": 108.457, "neighbours": {"Hf": {"O": {"number": 6.197, "median_distance_angstrom": 2.099}}, "O": {"Hf": {"number": 2.055, "median_distance_angstrom": 2.099}, "Sr": {"number": 0.548, "median_distance_angstrom": 2.626}, "Zr": {"number": 0.829, "median_distance_angstrom": 2.116}}, "Sr": {"O": {"number": 7.786, "median_distance_angstrom": 2.626}}, "Zr": {"O": {"number": 6.226, "median_distance_angstrom": 2.116}}}, "spectrum": {"note": "Near and below the gap it includes the defect states that so fast a quench leaves.", "photon_energy_ev": [4.4, 4.9, 5.4, 5.9, 6.4, 6.9, 7.4, 7.9, 8.4], "epsilon_2": [0.0, 0.0, 0.033, 0.371, 1.405, 2.868, 4.148, 5.216, 5.439]}, "notes_on_the_results": {"remarks": ["HSE06's highest filled and lowest empty levels at Γ, which may be a defect's, lie 5.38, 5.35, 5.23, 5.17 eV apart in the cells. It puts the six levels on each side of the gap 1.11 eV further apart, on average, than r²SCAN does.", "Tauc's line is fitted to the cells' mean r²SCAN spectrum of independent electrons, raised by that much, where α is 30,000 to 200,000 cm⁻¹. α first reaches 10,000 cm⁻¹ at 5.60 eV and 100,000 cm⁻¹ at 6.20 eV.", "The cells' own indices are 2.050, 2.038, 2.031, 2.094, and those cells' mean density is 7.673 g/cm³."]}, "run_times": ["melt and quench on the learned potential PET-MAD-S 1.6 (with VASP's single points, to correct its pressure), 6 runs (100 to 103 atoms): 5,939 to 6,882 s each on 4 vCPUs (Intel Xeon).", "r²SCAN+rVV10 relaxation in VASP, 6 runs (100 to 103 atoms): 368 to 2,148 s each on 16 vCPUs (AMD EPYC, Intel Xeon).", "r²SCAN response to a field in VASP, 4 runs (101 to 103 atoms): 888 to 1,944 s each on 16 vCPUs (AMD EPYC, Intel Xeon).", "r²SCAN+rVV10 force constants in VASP, 4 runs (101 to 103 atoms): 550 to 1,330 s each on 16 vCPUs (AMD EPYC).", "r²SCAN+rVV10 elastic constants in VASP, 6 runs (100 to 103 atoms): 977 to 1,794 s each on 16 vCPUs (AMD EPYC, Intel Xeon).", "HSE06 levels in VASP, 4 runs (101 to 103 atoms): 269 to 407 s each on 16 vCPUs (AMD EPYC).", "r²SCAN optical spectrum in VASP, 4 runs (101 to 103 atoms): 460 to 800 s each on 16 vCPUs (AMD EPYC, Intel Xeon)."]}